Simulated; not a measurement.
{"formula": "WSI", "space_group": "F-43m", "property": "effective masses", "method": {"name": "r²SCAN without spin–orbit coupling or phonons, as the bare bands' conductivity masses, averaged over each edge's carriers at 300 K", "program": "The DFT code and BoltzTraP2 26.3.1", "known_error": "We have no test on bands as narrow as its holes', whose masses depend strongly on the functional, and whose real carriers often hop as small polarons, while in our tests the electrons' masses of 12 semiconductors were 8% off HSE06's."}, "notes": ["The distance to the next band is the least at one k-point, among the states within 0.1 eV of the edge.", "Spin–orbit coupling on its heavy atoms can change the masses markedly.", "Spin–orbit coupling splits a degenerate valence top, and in our tests on nine cubic crystals made the holes' density-of-states mass 1.8 times lighter.", "The remaining notes are on the crystal's structure and ground state.", "The gap in r²SCAN is typically 20 to 30% too narrow, by our tests.", "With spin–orbit coupling a gap in r²SCAN is usually too narrow, so it needn't be nearer the real one than the gap without."], "structure": {"cell": {"a": 10.441}, "sites": [["W", "16e", 0.0935, 0.0935, 0.0935], ["S", "16e", 0.872, 0.872, 0.872], ["I", "16e", 0.3734, 0.3734, 0.3734]], "relaxed_in": "r²SCAN", "starting_structure": "a calculated one from the Alexandria database"}, "values": {"electron_mass_mₑ": 0.76, "electron_density_of_states_mass_mₑ": 1.5, "effective_density_of_conduction_states_at_300_K_per_cm3": 4.8e+19, "conduction_bottom_at": "X", "distance_to_the_next_conduction_band_eV": 0.58, "hole_mass_mₑ": 13, "hole_density_of_states_mass_mₑ": 19, "effective_density_of_valence_states_at_300_K_per_cm3": 2.1e+21, "valence_top_at": "Γ", "distance_to_the_next_valence_band_eV": 0.0}, "ground_state": {"method": "r²SCAN", "program": "dft", "energy_above_hull_meV_per_atom": 76, "magnetic_order": "none"}, "notes_on_the_results": {"notes": ["Three bands meet at the valence top, to within 5 meV."]}, "run_times": {"this_property": ["r²SCAN single point with band energies (12 atoms, 3×3×3 k-mesh, bands at 16 k-points): 11 s on 4 vCPUs (Intel Xeon).", "r²SCAN single point with band energies, 4 runs (12 atoms, 3×3×3 k-mesh): from 18 s (bands at 75 k-points) to 66 s (bands at 320 k-points) on 16 vCPUs (Intel Xeon), summing to 2.4 min.", "BoltzTraP2, band interpolation and Boltzmann transport (12 atoms, 4 bands, 147 irreducible k-points): 7 s on 4 vCPUs (Intel Xeon).", "Together these used 40 vCPU-minutes."]}}